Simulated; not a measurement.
{"formula": "Ba2V2O7", "space_group": "P-1", "property": "Seebeck coefficient against doping and temperature", "of": {"carriers": "electrons"}, "method": {"name": "Boltzmann equation at a constant relaxation time, on r²SCAN's bands with spin–orbit coupling", "program": "The DFT code and BoltzTraP2 26.3.1", "known_error": "In our only tests with gaps over 1 eV in r²SCAN, on three oxides and TiCoSb, whose gaps reach 2.2 eV, it fell short of all 14 measured coefficients, typically by a third."}, "notes": ["BoltzTraP2 interpolated the bands from 95 k-points that symmetry leaves distinct, and misses further points near the edges by about 1 meV.", "Each mass is that of one parabolic band with as many electrons and the same conductivity or Seebeck coefficient.", "The values without an axis are for grains of all orientations side by side. In so low a symmetry the axes are the conductivity's principal ones, which are found anew at each doping and temperature.", "While one sign of carrier conducts, the coefficient depends on how the relaxation time changes with energy, and not on its length. The second set of values has scattering in proportion to the density of states, which in doped crystals missed measurements by more, nearly always falling short, and sometimes had the wrong sign.", "Doping only moves the Fermi level in the static crystal's bands, which is crude at 10²¹ per cm³. Phonon drag and polarons are left out, and whether the crystal can be so doped or so heated isn't calculated.", "The remaining notes are on the crystal's structure and ground state.", "A crystal with this formula and space group has been made, but this one began from another, predicted structure, and needn't have the same arrangement of atoms.", "In our tests on thirteen oxides of pentavalent V, the gap in r²SCAN was from 13% narrower than the measured one to 30% wider, and more often wider."], "caution": "Some of these results are doubtful; see the notes after them.", "values": {"net_doping_per_cm3": [1e+18, 1e+19, 1e+20, 1e+21], "seebeck_coefficient_microvolt_per_K": {"300 K": [-733, -535, -336, -126], "600 K": [-790, -592, -393, -197], "900 K": [-836, -638, -440, -245]}, "seebeck_coefficient_with_scattering_by_density_of_states_microvolt_per_K": {"300 K": [-715, -517, -318, -114], "600 K": [-806, -608, -410, -222], "900 K": [-868, -670, -472, -280]}, "seebeck_coefficient_by_axis_microvolt_per_K": {"best conducting": {"300 K": [-736, -537, -338, -129], "600 K": [-793, -595, -397, -201], "900 K": [-833, -634, -436, -240]}, "second": {"300 K": [-730, -531, -332, -121], "600 K": [-778, -579, -380, -181], "900 K": [-827, -629, -431, -238]}, "third": {"300 K": [-726, -527, -328, -118], "600 K": [-791, -593, -395, -202], "900 K": [-872, -674, -476, -286]}}, "conductivity_over_relaxation_time_1e18_per_ohm_m_s": {"300 K": [0.00036, 0.0036, 0.035, 0.28], "600 K": [0.00019, 0.0019, 0.019, 0.17], "900 K": [0.00016, 0.0016, 0.016, 0.15]}, "conductivity_over_relaxation_time_by_axis_1e18_per_ohm_m_s": {"best conducting": {"300 K": [0.00075, 0.0075, 0.073, 0.59], "600 K": [0.00041, 0.0041, 0.041, 0.36], "900 K": [0.00034, 0.0034, 0.034, 0.32]}, "second": {"300 K": [0.00022, 0.0022, 0.021, 0.17], "600 K": [0.00011, 0.0011, 0.011, 0.094], "900 K": [8.6e-05, 0.00086, 0.0085, 0.078]}, "third": {"300 K": [0.00011, 0.0011, 0.011, 0.085], "600 K": [5.8e-05, 0.00058, 0.0057, 0.05], "900 K": [5.2e-05, 0.00052, 0.0052, 0.049]}}, "fermi_level_above_the_conduction_band_bottom_eV": {"300 K": [-0.2, -0.14, -0.08, -0.01], "600 K": [-0.42, -0.3, -0.18, -0.05], "900 K": [-0.65, -0.47, -0.29, -0.1]}, "conductivity_mass_in_electron_masses": {"300 K": [78, 78, 80, 100], "600 K": [140, 140, 150, 170], "900 K": [180, 180, 180, 190]}, "seebeck_mass_in_electron_masses": {"300 K": [6.4, 6.4, 6.3, 4.8], "600 K": [5.0, 5.0, 4.9, 4.7], "900 K": [4.7, 4.7, 4.7, 4.7]}, "highest_power_factor_over_relaxation_time_1e10_W_per_m_K2_s": {"300 K": 0.59, "600 K": 0.66, "900 K": 0.89}, "doping_at_that_power_factor_per_cm3": {"300 K": 4e+20, "600 K": 1e+21, "900 K": 1e+21}, "seebeck_coefficient_at_that_power_factor_microvolt_per_K": {"300 K": -206, "600 K": -197, "900 K": -245}, "gap_of_these_bands_eV": 3.18}, "structure": {"cell": {"a": 7.105, "b": 7.378, "c": 7.632, "alpha": 89.06, "beta": 63.13, "gamma": 84.05}, "sites": [["Ba", "2i", 0.1986, 0.4334, 0.2257], ["Ba", "2i", 0.2591, 0.8558, 0.8059], ["V", "2i", 0.2126, 0.947, 0.3433], ["V", "2i", 0.3324, 0.339, 0.7347], ["O", "2i", 0.0357, 0.8978, 0.6071], ["O", "2i", 0.1516, 0.2315, 0.9286], ["O", "2i", 0.2174, 0.4335, 0.5983], ["O", "2i", 0.2221, 0.7986, 0.1799], ["O", "2i", 0.3699, 0.1104, 0.2334], ["O", "2i", 0.3984, 0.5082, 0.8406], ["O", "2i", 0.4453, 0.8187, 0.4017]], "relaxed_in": "r²SCAN", "starting_structure": "a guess, made by putting other elements into another crystal's structure, and relaxing or resizing it with learned potentials"}, "ground_state": {"method": "r²SCAN", "program": "dft", "energy_above_hull_meV_per_atom": 48, "magnetic_order": "none"}, "notes_on_the_results": {"notes": ["The electrons are so heavy that they may hop rather than move in bands, which the calculation assumes.", "The bands have a gap of 3.18 eV, against a gap of 3.18 eV without spin–orbit coupling.", "Within 0.3 eV of their bottom, the conduction bands have minima at the zone-boundary point k = (0.5, 0.5, 0) (one valley) and at the zone-boundary point k = (0.5, 0.5, 0.5) (one valley, 0.15 eV higher). Here k is in the reciprocal axes of the conventional cell. Valleys with a barrier of under 15 meV between them count as one.", "The highest power factor is sought among the dopings of 10¹⁷ to 10²¹ per cm³ that give the coefficient the carriers' own sign, and leave the Fermi level within 0.5 eV of the gap. At 600 and 900 K it is still rising at one of those limits.", "The remaining notes are on the crystal's structure and ground state.", "The crystal lies 48 meV per atom above another structure of this formula, one from the Materials Project in space group P-1 too but with its atoms arranged differently."]}, "run_times": {"this_property": ["r²SCAN+SOC single point with band energies, 2 runs (22 atoms, 36 k-points): 61 s (bands at 61 k-points) and 79 s (bands at 74 k-points) on 16 vCPUs (Intel Xeon).", "BoltzTraP2, band interpolation and Boltzmann transport (22 atoms, 23 bands, 95 irreducible k-points): 6 s on 4 vCPUs (Intel Xeon).", "BoltzTraP2, band interpolation and search for valleys (22 atoms, 23 bands, 95 irreducible k-points): 2 s on 4 vCPUs (AMD EPYC).", "Together these used 38 vCPU-minutes."]}}